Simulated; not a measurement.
{"formula": "CaCuMg6O8", "space_group": "P4/mmm", "property": "magnetocrystalline anisotropy and orbital moments", "method": {"name": "r²SCAN with spin–orbit coupling, by second variation with a local stand-in for r²SCAN's exchange–correlation kernel in the spins' response", "program": "dft", "known_error": "On 20 ferromagnetic metals in our tests, given their measured structures and orders, it had the measured easy direction for 15 and the anisotropy constant within a factor of two for 10, but another order can reverse its sign."}, "notes": ["These values belong to the calculated collinear order, which may well not be the real one, and another order would have others.", "The finest k-mesh has 1,728 points, with 96 empty bands and a smearing of 0.1 eV.", "An element's sites are numbered as they come in the structure.", "The remaining notes are on the crystal's structure and ground state.", "r²SCAN+U can choose the wrong magnetic order, or give one to a crystal that really has none."], "caution": "The crystal's structure or ground state is in some doubt; see the notes after the results.", "values": {"anisotropy_constant_MJ_per_m3": null}, "structure": {"cell": {"a": 4.339, "c": 8.46}, "sites": [["Ca", "1a", 0, 0, 0], ["Cu", "1c", 0.5, 0.5, 0], ["Mg", "1b", 0, 0, 0.5], ["Mg", "1d", 0.5, 0.5, 0.5], ["Mg", "4i", 0, 0.5, 0.2525], ["O", "2e", 0, 0.5, 0.5], ["O", "2f", 0, 0.5, 0], ["O", "2g", 0, 0, 0.2648], ["O", "2h", 0.5, 0.5, 0.2474]], "relaxed_in": "r²SCAN+U (U = 3 eV on Cu)", "starting_structure": "a calculated one from the Materials Project"}, "ground_state": {"method": "r²SCAN+U", "program": "dft", "energy_above_hull_meV_per_atom": 102, "magnetic_order": "ferromagnetic", "kind_of_order_is_decided_in_this_method": false}, "notes_on_the_results": {"notes": ["None of the figures below is given as a value, since it is an oxide or a halide that comes out as a metal, which is often false and then spoils the anisotropy.", "Spin–orbit coupling is added to the collinear state by second variation. In r²SCAN the spin moments within atomic spheres are Cu 0.64, O2 0.11, O4 0.07 μB. This calculation leaves out the U, so its moments and gap differ from the ground state's. The net spin moment gives μ₀M = 0.07 T.", "The easy axis comes out as c. Spins at right angles to it, along a, cost 0.198 meV per magnetic atom more, so K = 0.199 MJ/m³, to within about 0.003 from the k-points and their smearing.", "Orbital moments within atomic spheres, in second variation, with the spins along c and then along a, and positive where parallel to the atom's spin: Cu 0.040 and 0.061; O2 −0.002 and −0.001 μB.", "The remaining notes are on the crystal's structure and ground state.", "Another structure of this formula, one from the Materials Project in space group P4/mmm too but with its atoms arranged differently, lies 10 meV per atom below the crystal.", "The magnetic order is undecided, since the lowest states are too close to rank with confidence.", "The Cu ions lie on a symmetry axis and, by a rough count from the net moment, may have their d level partly filled, and no run started from a Jahn–Teller distortion that alternates from ion to ion. So r²SCAN+U could have missed a gap that needs such a distortion, or an order of the orbitals or charges.", "The ground state's Fermi level lies about 0.7 eV below a gap of about 2.3 eV, with 1 hole between them for every 16 atoms.", "The crystal comes out as a metal with its U, which suits insulators: a U favours moments, and an order of charges or orbitals that would open a gap can be missed."]}, "run_times": {"this_property": ["r²SCAN single point with force-theorem magnetic anisotropy, 2 runs (16 atoms, 216 k-points, spin-polarised): 24 s and 85 s (1,728-point k-mesh for the non-self-consistent bands) on 16 vCPUs (AMD EPYC).", "pymatgen, Ewald sums of magnetic dipoles: 1 s on 4 vCPUs (AMD EPYC).", "Together these used 29 vCPU-minutes."]}}